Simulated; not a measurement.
{"formula": "Cs4VTe4", "space_group": "P4_2/nmc", "property": "electric field gradients and quadrupole couplings", "method": {"name": "r²SCAN+rVV10", "program": "dft", "known_error": "In our tests on 74 crystals, none a known magnet or with a U, 83 quadrupole couplings lay typically 10% from the measured ones, but small ones can be far off, and in four salts with nearly degenerate d orbitals Fe's Mössbauer splittings were mostly 1.6 to 3 times too large."}, "notes": ["The gradients are for atoms at rest. Vzz is the tensor's principal value of largest size. A coupling is the size of eQVzz/h, for the isotope's tabulated quadrupole moment Q (Stone, IAEA, INDC(NDS)-0833, 2021).", "Spin–orbit coupling is left out, which can move the gradients at and beside Te. In our tests it moved some heavy elements' by next to nothing, and Bi's in Bi₂Se₃ by over half.", "The gradients are those of the magnetic state, whose order, uneven filling of the orbitals or slight distortion can give a site a gradient or an asymmetry that the structure's symmetry forbids. Where it makes a site's atoms differ, the largest is given. An NQR line leaves out the hyperfine field of that order, which would split it.", "The remaining notes are on the crystal's structure and ground state.", "Without a U, the gap in r²SCAN+rVV10 of a compound with moments on an open d shell can be several times too narrow.", "r²SCAN+rVV10 can choose the wrong magnetic order, or give one to a crystal that really has none."], "caution": "The crystal's structure or ground state is in some doubt; see the notes after the results.", "structure": {"origin_choice": 2, "cell": {"a": 10.529, "c": 7.835}, "sites": [["Cs", "8g", 0.25, 0.0285, 0.5899], ["V", "2a", 0.75, 0.25, 0.75], ["Te", "8g", 0.25, 0.5438, 0.0741]], "relaxed_in": "r²SCAN+rVV10", "starting_structure": "a calculated one from the Alexandria database"}, "values": {"sites": {"Cs": {"Vzz_1e21_V_per_m2": 3.6, "asymmetry": 0.05, "isotope": "133Cs", "quadrupole_coupling_size_MHz": 0.298, "highest_NQR_line_MHz": 0.064}, "V": {"Vzz_1e21_V_per_m2": -5.54, "asymmetry": 0.0, "Vzz_axis": "along c", "isotope": "51V", "quadrupole_coupling_size_MHz": 6.97, "highest_NQR_line_MHz": 1.49}, "Te": {"Vzz_1e21_V_per_m2": 9.73, "asymmetry": 0.61}}}, "ground_state": {"method": "r²SCAN+rVV10", "program": "dft", "energy_above_hull_meV_per_atom": 11, "magnetic_order": "ferromagnetic", "kind_of_order_is_decided_in_this_method": false}, "notes_on_the_results": {"notes": ["By Löwdin's projections, V's d orbitals hold 3.71 electrons, and dxy + dx²−y² − (dxz + dyz)/2 − dz² is −0.43, with z along the axis of Vzz. These counts move charge from anions to cations, so they compare only between sites with like neighbours, and to about 0.03 electron. A positive imbalance makes Vzz more positive, but uneven p orbitals, which aren't counted, often outweigh it.", "The remaining notes are on the crystal's structure and ground state.", "The magnetic order is undecided, since the lowest states are too close to rank with confidence. The spins lie 7.8 Å or more apart and hardly couple, so they would be paramagnetic at all but the lowest temperatures.", "The gap depends on the order: in r²SCAN+rVV10 and on the same k-points, another state, with opposed spins and no net moment, has a gap that is 0.13 eV wider."]}, "run_times": {"this_property": ["r²SCAN+rVV10 single point with electric field gradients (18 atoms, 48 k-points, spin-polarised): 70 s on 16 vCPUs (Intel Xeon).", "r²SCAN+rVV10 single point (18 atoms, 48 k-points, spin-polarised): 68 s on 16 vCPUs (Intel Xeon).", "Together these used 37 vCPU-minutes."]}}